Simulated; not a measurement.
{"formula": "TiO2", "space_group": "P4_2/mnm", "property": "a dopant's or impurity's charge states, levels and formation energy", "of": {"defect": "interstitial Al"}, "series": ["Guests between the atoms in TiO2 (P4_2/mnm)", "Al between the atoms in different crystals"], "results": {"r²SCAN": {"method": {"name": "r²SCAN supercell at one k-point, searched from several starting structures in PBEsol, corrected for its size, and set against HSE06's band edges, with the energies of the states that are stable or nearly so from a larger supercell of 192 atoms", "program": "VASP 6.6.1 for the supercells and the alignment of the band edges, and our DFT code for the host's permittivities, gap in HSE06 and competing phases, with our own scripts for the search, the relaxations and the size correction", "known_error": "As it's run here, against 10 measured levels of interstitials (all in Si or Ge), this method was 0.08 eV off on average, or 7% of the gap (18% at worst), where guessing mid-gap is 27% off. Any that it didn't find in the gap (2) count as at its edge. That passed our mark. The tests of the method as it's run here weren't blind: the calculation, and our rules for which values count, were refined after results on those cases had been seen, though nothing was fitted to them. Formation energies were checked only for 8 interstitial 3d metals in Si, and were 0.43 eV (16%) from measured ones on average, and mostly too low.", "formation_energies": "They are VASP's, all lowered by 0.18 eV, which is our DFT code's difference from it on single points at a charge of +3, each with its own elements. That is because VASP's PAW files here are lighter."}, "values": {"host_band_gap_in_HSE06_eV": 3.38, "stable_charges": [3, 2, 1], "further_charges_may_be_stable": true, "transition_levels": [{"charges": "+3/+2", "rests_on": "the carrier's orbital in the distorted cell without it, which avoids self-interaction", "above_valence_band_eV": 3.21, "below_conduction_band_eV": 0.17, "kind": "electron localised at the defect"}, {"charges": "+2/+1", "above_valence_band_eV": null, "below_conduction_band_eV": null}], "formation_energy_with_fermi_level_at_valence_band_top_eV": {"+3": -8.12, "+2": -4.91, "+1": null}, "formation_energy_with_fermi_level_in_mid_gap_eV": -3.05, "growth_for_these_energies": {"favours_the_defect": "most", "chemical_potentials_from_elements_at_0_K_eV": {"Al": -2.71}, "in_equilibrium_with": ["solid Al₂O₃ from the Materials Project", "solid Ti₉O₁₇ from the Materials Project"]}, "unpaired_electrons": {"+3": 0, "+2": 1}, "capture_of_a_carrier": {"charge_before": 2, "captures": "hole", "zero_phonon_line_eV": 3.21, "relaxation_energy_eV": 0.7, "mean_phonon_energy_meV": 81, "huang_rhys_factor": 8.5, "classical_barrier_to_nonradiative_capture_eV": 2.27, "emission_peak_if_radiative_eV": 2.51, "emission_width_at_300_K_eV": 0.58}}, "bader_charges": {"method": "Bader's partition of r²SCAN's density in our DFT code, on VASP's structures and spins, in units of e. They are usually much smaller than formal charges.", "by_the_cell's_charge": {"+3": {"guest": 2.59, "nearest_neighbours": [{"element": "O", "count": 6, "mean_charge": -1.36, "in_the_perfect_crystal": -1.19}]}}}, "second_code": {"method": "Our DFT code repeated the stable states in r²SCAN as single points on VASP's structures and spins, with its own PAW files and its own energies of the elements. It then searched each for a lower electronic state, with the spin free and the atoms held. The structures, the band edges, any change in a larger supercell and any hydrogen-like estimate are taken from the first calculation, so those aren't checked. For a localised carrier only the closed shell at its structure was repeated, since its energy is taken from that.", "levels_above_valence_band": {"(+3/+2)": {"VASP_eV": 3.21, "dft_eV": 3.25, "difference_as_percent_of_the_gap": 1.2}}, "formation_energy_from_the_elements_in_mid_gap": {"VASP_eV": -5.58, "dft_eV": -5.76, "difference_as_percent": -3.2}, "search_by_charge": {"+3": "It found no state more than 0.05 eV lower."}}}, "HSE06": {"method": {"name": "HSE06 supercell at one k-point, with the atoms relaxed from where r²SCAN left them after a search in PBEsol, and corrected for its size, with r²SCAN's changes of energy in a larger supercell of 192 atoms", "program": "Our DFT code, after the semilocal runs in VASP 6.6.1, with our own scripts for the search, the relaxations and the size correction", "known_error": "As it's run here, against 9 measured levels of interstitials (all in Si or Ge), this method was 0.13 eV off on average, or 12% of the gap (28% at worst), where guessing mid-gap is 26% off. Any that it didn't find in the gap (2) count as at its edge. That missed our pass mark, since it lacked over a fifth of the levels. It gave no value for 1 more. The tests of the method as it's run here weren't blind: the calculation, and our rules for which values count, were refined after results on those cases had been seen, though nothing was fitted to them."}, "values": {"host_band_gap_eV": 3.42, "stable_charges": null, "transition_levels": [{"charges": "+3/+2", "above_valence_band_eV": 3.13, "below_conduction_band_eV": 0.29}, {"charges": "+2/+1", "above_valence_band_eV": null, "below_conduction_band_eV": null}, {"charges": "+1/0", "above_valence_band_eV": null, "below_conduction_band_eV": null}], "capture_of_a_carrier": {"charge_before": 2, "captures": "hole", "zero_phonon_line_eV": 3.13, "relaxation_energy_eV": 0.91, "mean_phonon_energy_meV": 80, "huang_rhys_factor": 11.4, "classical_barrier_to_nonradiative_capture_eV": 1.34, "emission_peak_if_radiative_eV": 2.22, "emission_width_at_300_K_eV": 0.67}}}, "DD-RSH-CAM": {"method": {"name": "DD-RSH-CAM supercell at one k-point, with the atoms relaxed from where r²SCAN left them after a search in PBEsol, and corrected for its size, with r²SCAN's changes of energy in a larger supercell of 192 atoms", "program": "Our DFT code, after the semilocal runs in VASP 6.6.1, with our own scripts for the search, the relaxations and the size correction", "known_error": "As it's run here, against 9 measured levels of interstitials (all in Si or Ge), this method was 0.23 eV off on average, or 20% of the gap (54% at worst), and mostly too high, where guessing mid-gap is 26% off. Any that it didn't find in the gap (2) count as at its edge. That missed our pass mark, since it lacked over a fifth of the levels. It gave no value for 1 more. The tests of the method as it's run here weren't blind: the calculation, and our rules for which values count, were refined after results on those cases had been seen, though nothing was fitted to them."}, "values": {"host_band_gap_eV": 4.12, "stable_charges": null, "transition_levels": [{"charges": "+3/+2", "above_valence_band_eV": 3.33, "below_conduction_band_eV": 0.79}, {"charges": "+2/+1", "above_valence_band_eV": null, "below_conduction_band_eV": null}, {"charges": "+1/0", "above_valence_band_eV": null, "below_conduction_band_eV": null}], "capture_of_a_carrier": {"charge_before": 2, "captures": "hole", "zero_phonon_line_eV": 3.33, "relaxation_energy_eV": 1.16, "mean_phonon_energy_meV": 80, "huang_rhys_factor": 14.4, "classical_barrier_to_nonradiative_capture_eV": 1.02, "emission_peak_if_radiative_eV": 2.17, "emission_width_at_300_K_eV": 0.75}}}}, "agreement": "This defect has no settled list of stable charges in HSE06 or DD-RSH-CAM, so the functionals aren't compared on those, or on whether it has donor or acceptor levels. The one level that can be compared is (+3/+2): r²SCAN, HSE06 and DD-RSH-CAM put it 95%, 92% and 81% of the way up their gaps, and differ by 14% of the gap. Levels that aren't settled in r²SCAN, HSE06 and DD-RSH-CAM are left out of this comparison, and may differ more. These results aren't independent: the hybrids start from r²SCAN's structures and spins, or from each other's, and try no other charge, and r²SCAN takes HSE06's band edges.", "formation_energy_from_the_elements_in_mid_gap": {"about": "The guest comes from its element at 0 K, and any atom that it replaces returns to its own, so no compound limits their chemical potentials. The Fermi level is in the middle of HSE06's gap, and each method has its own lowest charge there. The elements have r²SCAN's structures and magnetic orders in each method, but for weak moments and moves worth under 0.05 eV, and any change that r²SCAN found in a larger supercell is added in each. Unless it's noted otherwise, the r²SCAN and rev-vdW-DF2 values are VASP's, shifted by our DFT code's difference from it on single points in r²SCAN. The HSE06 value comes from the same code and supercells as its levels, with no dispersion forces. The rev-vdW-DF2 value comes from single points in VASP on r²SCAN's structures and spins, at each charge within 0.5 eV of the lowest in r²SCAN. HSE06's and rev-vdW-DF2's formation energies haven't been checked against measurements.", "r²SCAN": {"program": "VASP, shifted towards our DFT code", "charge": 3, "energy_eV": -5.76}, "HSE06": {"program": "our DFT code", "charge": 3, "energy_eV": -6.1, "by_charge_with_fermi_level_at_valence_band_top_eV": {"+3": -11.23, "+2": -8.1}}, "rev-vdW-DF2": {"program": "VASP, shifted towards our DFT code", "charge": 3, "energy_eV": -5.29}, "agreement": {"on_the_sign": "they agree", "spread_eV": 0.81, "spread_as_percent_of_the_mean_size": 14}}, "explaining_quantities": {"about": "These are for the first supercell, and the charges that came out stable, except those whose energy is only an estimate. Each functional relaxes from the last one's structure, and stops once it's predicted to gain under 8 meV more (16 in r²SCAN, after its first step), so distances may be a few hundredths of an Å off its own minimum, or still the last one's. One k-point can split bonds that should be equal, by as much as 6% for a soft centre in a narrow gap, and so a splitting of that size doesn't show a real distortion. A guest's move off its site may be false too. Orbitals are Kohn–Sham ones at the supercell's one k-point, which misses the band edges, and count from that functional's own valence-band top with no correction for the cell's charge, so they aren't transition levels. The nearest atoms needn't all be bonded.", "host_band_edges_on_r²SCAN's_structure_with_the_mean_potentials_aligned": {"r²SCAN": {"valence_band_top_eV": 0.0, "conduction_band_bottom_eV": 2.19}, "HSE06": {"valence_band_top_eV": -0.63, "conduction_band_bottom_eV": 2.75}}, "r²SCAN": {"moments_and_shares": "within VASP's atomic spheres", "by_charge": {"+3": {"nearest_atoms_Å": {"O": [1.77, 1.77, 1.95, 1.95, 1.95, 1.95]}, "largest_move_of_a_host_atom_Å": 0.36, "the_cell's_moment_μB": 0, "highest_filled_orbital": {"eV": -0.23, "percent_on_the_guest": 0}, "lowest_empty_orbital": {"eV": 2.4, "percent_on_the_guest": 0}}, "+2": {"nearest_atoms_Å": {"O": [1.78, 1.78, 1.93, 1.94, 1.95, 1.95]}, "largest_move_of_a_host_atom_Å": 0.36, "percent_of_the_trapped_carrier_on_the_guest": 0}}}, "HSE06": {"moments_and_shares": "Hirshfeld's and Voronoi's, in our DFT code", "by_charge": {"+3": {"is_settled": false, "nearest_atoms_Å": {"O": [1.77, 1.77, 1.96, 1.96, 1.97, 1.97]}, "largest_move_of_a_host_atom_Å": 0.36, "the_cell's_moment_μB": 0, "highest_filled_orbital": {"eV": -0.24, "percent_on_the_guest": 0}, "lowest_empty_orbital": {"eV": 3.65, "percent_on_the_guest": 0}}, "+2": {"is_settled": false, "nearest_atoms_Å": {"O": [1.77, 1.78, 1.93, 1.93, 1.97, 1.97]}, "largest_move_of_a_host_atom_Å": 0.36, "the_cell's_moment_μB": 1, "moment_on_the_guest_μB": 0.0, "highest_filled_orbital": {"eV": 2.25, "percent_on_the_guest": 0}, "lowest_empty_orbital": {"eV": 3.66, "percent_on_the_guest": 0}}}}, "DD-RSH-CAM": {"moments_and_shares": "Hirshfeld's and Voronoi's, in our DFT code", "by_charge": {"+3": {"is_settled": false, "nearest_atoms_Å": {"O": [1.76, 1.76, 1.96, 1.96, 1.96, 1.97]}, "largest_move_of_a_host_atom_Å": 0.35, "the_cell's_moment_μB": 0, "highest_filled_orbital": {"eV": -0.24, "percent_on_the_guest": 0}, "lowest_empty_orbital": {"eV": 4.36, "percent_on_the_guest": 0}}, "+2": {"is_settled": false, "nearest_atoms_Å": {"O": [1.76, 1.76, 1.92, 1.93, 1.97, 1.97]}, "largest_move_of_a_host_atom_Å": 0.34, "the_cell's_moment_μB": 1, "moment_on_the_guest_μB": 0.0, "highest_filled_orbital": {"eV": 1.71, "percent_on_the_guest": 0}, "lowest_empty_orbital": {"eV": 4.36, "percent_on_the_guest": 0}}}}}, "structure": {"host": {"relaxed_in": "r²SCAN", "relaxed_by": "our DFT code", "cell": {"a": 4.596, "c": 2.953}, "sites": [["Ti", "2a", 0, 0, 0], ["O", "4f", 0.3046, 0.3046, 0]], "starting_structure": "a measured one from the Crystallography Open Database"}, "defect_in_r²SCAN": {"supercell_vectors_Å": [[9.193, 0.0, -2.953], [0.0, 4.596, -8.859], [4.596, 9.193, 0.0]], "the_16_nearest_atoms_from_the_guest_by_charge_Å": {"+3": [["O", -1.49, 0.96, 0.0], ["O", 1.49, -0.95, 0.0], ["O", -0.74, -1.23, -1.32], ["O", 0.74, 1.23, 1.32], ["O", -0.72, -1.25, 1.32], ["O", 0.73, 1.25, -1.31], ["Ti", 0.09, -2.64, 0.03], ["Ti", -0.06, 2.65, -0.04], ["Ti", 2.49, -0.03, -1.51], ["Ti", -2.49, 0.01, -1.5], ["Ti", 2.5, 0.0, 1.5], ["Ti", -2.5, 0.04, 1.5], ["O", -3.2, -0.93, 0.0], ["O", 3.2, 0.94, 0.0], ["O", 1.43, -0.87, -2.94], ["O", -1.42, 0.88, 2.94]], "+2": [["O", 1.49, -0.97, 0.02], ["O", -1.5, 0.96, 0.01], ["O", 0.73, 1.23, -1.29], ["O", -0.75, -1.23, 1.3], ["O", 0.74, 1.21, 1.35], ["O", -0.75, -1.22, -1.33], ["Ti", 0.04, -2.62, 0.11], ["Ti", -0.07, 2.63, -0.02], ["Ti", -2.49, -0.01, -1.49], ["Ti", 2.49, -0.06, -1.48], ["Ti", -2.47, -0.01, 1.52], ["Ti", 2.48, -0.03, 1.53], ["O", 3.21, 0.91, 0.03], ["O", -3.2, -0.96, 0.02], ["O", 1.44, -0.93, -2.9], ["O", -1.44, 0.88, -2.93]]}}}, "notes": {"on all the methods": ["Charges from +3 to +1 were calculated, in a supercell of 78 atoms whose images lie 9.7 Å apart. There, at one mean-value k-point, away from Γ, VASP relaxed 20 defect structures with PBEsol, and then, with r²SCAN, the best at each charge that the defect held. A relaxation stops, often at its first step in the second functional, once it is predicted to gain under 4 meV more in the first or 8 meV in the second (16 after its first step), and that gain is counted. One that runs out of steps may have up to 50 meV left. The size correction (after Kumagai and Oba) uses a static permittivity of over 200. Of the structures in PBEsol, 12 began from random places, at a charge of +3. Where PBEsol left other forms near the best there, the lowest few were relaxed in r²SCAN too. That stage found no clearly lower state that is counted.", "Only its likeliest places and some random ones were calculated, so a lower one may have been missed.", "A guest that takes a host atom's site, and leaves that atom between the others, can count as this defect too, but the search often misses such forms. The values aren't compared with those of the two as separate defects, which may cost less.", "Only the nearest neighbours are listed, so longer bonds may be left out.", "Every value leaves out spin–orbit coupling, which in r²SCAN hardly changes the host's gap.", "The host was relaxed with its symmetry kept. On a coarser k-mesh that both codes took, VASP's gap with the supercell's PAW files differs from our DFT code's in HSE06 by −0.077 eV (−2.3%), and in DD-RSH-CAM by −0.083 eV (−2.1%). The conduction-band bottom is set by our DFT code's gap, so depths below it from VASP's cells would change by as much against VASP's own.", "DD-RSH-CAM's share of exact exchange comes from the electronic permittivity in r²SCAN, and wasn't made self-consistent. Fitted to the screening in the random-phase approximation on r²SCAN's bands, its inverse range is 1.44 Å⁻¹.", "The search can still miss a lower structure. In 91 settled defects of a random sample, twelve further random starting structures at each charge that they held lowered the least energy at some Fermi level by over 0.1 eV in 11, in r²SCAN's first supercell. The median of those falls was 0.4 eV (17% of the gap), and the largest 1.9 eV. Counting unstable charges too, 27 of 424 states fell by over 0.1 eV. This record's values include no such further random structures.", "To scale any error here, 0.1 eV is 3% of this crystal's gap in HSE06. The tests and other runs of ours that the methods' notes cite mostly used earlier builds of the programs."], "on r²SCAN": ["Aligned by the mean electrostatic potential, HSE06's valence-band top lies 0.63 eV below r²SCAN's, and its conduction-band bottom 0.56 eV above r²SCAN's, whose gap is 2.19 eV with the supercell's settings. Unless it is said below, a deep level stays put while those edges move, so its depth changes by that edge's shift.", "With r²SCAN, VASP also relaxed the states that are stable or nearly so in a larger supercell, of 192 atoms whose images lie 13.0 Å apart, and corrected them likewise. That changed their energies by +0.10 eV at +3, +0.16 eV at +2 with the electron trapped and +0.07 eV at +2 with the electron trapped in another way. The results include those changes, while the structures and the relaxation that follows a capture are the first cell's. Any other charge takes the change of the nearest one that was repeated without a trapped carrier. Counting from the valence-band top, the first cell alone gave (+3/+2) at 3.18 eV; (+2/+1) not settled; (+1/0) not settled.", "At the level (+3/+2) the electron is localised on a single Ti (one with 6 O neighbours). Its energy is taken from the orbital that it fills, in the distorted cell with that orbital empty, since r²SCAN would spread it out, and moves with the conduction-band bottom from r²SCAN to HSE06. The level (+2/+1) isn't given: a further electron may well be held like the one before it, but this method can't show how deeply. It isn't known whether the defect can turn negative.", "At a charge of +3, it has 6 O at 1.77 to 1.95 Å. At a charge of +2 the defect has the localised electron. 66% of its orbital is on one Ti, with 14% in all on two more Ti nearby. The first Ti's 6 bonds to O, of 1.91 to 2.06 Å, change by between −0.04 and +0.10 Å.", "From its element at 0 K, whatever else that would form, it costs 2.71 eV less.", "At a charge of +2 the defect can capture a hole from the valence-band top, which frees 3.21 eV. The atoms then move, by 1.3 amu^½ Å in mass-weighted distance, and give 0.70 eV to phonons, so the emission peaks at 2.51 eV. Of that relaxation, 0.29 eV is the correction for the cell's size, mostly for the ions' polarisation beyond it. The motion and its forces are only those within the cell. By the forces that set off that motion, the phonons' mean energy is 81 meV, and so the Huang–Rhys factor is 8.5. That makes the band 0.56 eV wide at half its height in the cold, and 0.58 eV at 300 K. The two states' parabolas cross 2.3 eV up, which is the classical barrier to capture without light. Any error in HSE06's gap passes into these energies. Stiff modes rule the phonons' mean energy, so the Huang–Rhys factor is a lower bound. In our tests of an earlier version of this method in GaN, emission peaks were 0.15 to 0.9 eV too low, or 4 to 26% of its gap.", "Whether a charge more negative than +1 is stable isn't known, since that turns on an energy that this method can't give.", "These numbers aren't settled, and are only for information. With the Fermi level at the valence-band top, the formation energy came out at −1.53 eV or less at a charge of +1 and 1.84 eV or less at 0. A bound isn't a run's energy, but that of the next charge with a weakly bound carrier added.", "O₂ is taken as no richer than at 1000 K and 1 bar, and all else is at 0 K. With the Fermi level less than 2.71 eV above the valence-band top its energy is below zero, so it would form until it had pushed the Fermi level back.", "In such a compound of Ti, HSE06's gap may be too wide as well as too narrow, and the levels' depths err with it. The edges' error also passes into the formation energies of charged states, and of those with a shallow or localised carrier.", "The chemical potentials rest on energies at 0 K in r²SCAN, by our DFT code, of the elements, the host and any competing phases, each relaxed within its symmetry and searched for lower magnetic states in small cells. Those phases were picked from lists of known and predicted crystals by earlier calculations and learned potentials' estimates, so one may have been missed. Unmeasured cells that seem to be only the host with a little of the guest weren't counted."], "on HSE06": ["Our DFT code then relaxed the perfect cell and two of the defect's structures in HSE06, on the same lattice. The perfect cell's atoms moved by up to 0.01 Å, which gained 0.06 eV, and the defect's structures were given the same moves beforehand. The valence-band top and the gap of 3.42 eV are HSE06's by our DFT code for the crystal's own cell, whose atoms were relaxed likewise, but on a k-mesh and with its symmetry kept. That widened the gap by 0.04 eV.", "At each structure's end our DFT code searched for a lower electronic state, with the net spin free. The atoms were held in that search, so it can miss a state that is lower only once they have moved. For the states that count it found none more than 0.03 eV lower.", "With r²SCAN, VASP also relaxed the states that are stable or nearly so in a larger supercell, of 192 atoms whose images lie 13.0 Å apart, and corrected them likewise. That changed their energies by +0.10 eV at +3 and +0.07 eV at +2. HSE06 wasn't run in that cell, and its energies at those charges are given the same changes. Any other charge takes the change of the nearest one that was repeated without a trapped carrier. Where its own electron is spread and not trapped, that state takes the change of the one without it.", "As the Fermi level rises through the gap, the defect's charge seems to go from +3 to +2, then +1, then 0. (+3/+2) lies 3.13 eV above the valence-band top and 0.29 eV below the conduction-band bottom. (+2/+1) isn't settled: at a charge of +1, a further electron may well be held like the one before it, but this method can't show by how much. (+1/0) isn't settled: at a charge of +1, a further electron may well be held like the one before it, but this method can't show by how much. It isn't known whether the defect can turn negative.", "Counting from the valence-band top, the study from r²SCAN's energies, in HSE06's gap of 3.38 eV on r²SCAN's structure, has (+3/+2) at 3.21 eV; (+2/+1) not settled; (+1/0) not settled. That study's energy at a charge of +2 isn't plain r²SCAN's, whose self-interaction tends to spread a carrier. The trapped electron's energy is taken from its orbital, as calculated in the same structure without that carrier. Not all of that study's levels are settled.", "At a charge of +3, it has 6 O at 1.77 to 1.97 Å. At a charge of +2, with one unpaired electron and 77% of the atoms' spin on one Ti, it has 6 O at 1.77 to 1.97 Å.", "The defect's own relaxation in HSE06 gained 0.07 eV at +3 and 0.10 eV at +2.", "At a charge of +2 the defect can capture a hole from the valence-band top, which frees 3.13 eV. The atoms then move, by 1.5 amu^½ Å in mass-weighted distance, and give 0.91 eV to phonons, so the emission peaks at 2.22 eV. Of that relaxation, 0.27 eV is the correction for the cell's size, mostly for the ions' polarisation beyond it. The motion and its forces are only those within the cell. By the forces that set off that motion, the phonons' mean energy is 80 meV, and so the Huang–Rhys factor is 11. That makes the band 0.64 eV wide at half its height in the cold, and 0.67 eV at 300 K. The two states' parabolas cross 1.3 eV up, which is the classical barrier to capture without light. Any error in HSE06's gap passes into these energies. Stiff modes rule the phonons' mean energy, so the Huang–Rhys factor is a lower bound. This hybrid's light, as it's calculated here, wasn't checked against measurement.", "In such a compound of Ti, HSE06's gap may be too wide as well as too narrow, and the levels' depths err with it."], "on DD-RSH-CAM": ["Our DFT code then relaxed the perfect cell and two of the defect's structures in DD-RSH-CAM, on the same lattice. The perfect cell's atoms moved by up to 0.02 Å, which gained 0.12 eV, and the defect's structures were given the same moves beforehand. The valence-band top and the gap of 4.12 eV are DD-RSH-CAM's by our DFT code for the crystal's own cell, whose atoms were relaxed likewise, but on a k-mesh and with its symmetry kept. That widened the gap by 0.07 eV. DD-RSH-CAM's share of exact exchange falls from 100% at short range to 14% at long range, which is the inverse of the crystal's electronic permittivity, and is half way between at 0.3 Å. Where a band edge is made of d levels whose shell isn't full, DD-RSH-CAM's gap can be far too wide: by 1 to 3 eV in the monoxides from MnO to NiO (Liu et al., 2020, J. Phys.: Condens. Matter 32, 015502). In our tests it is 0.7 eV too wide in TiO₂, whose shell is empty, and in LiCoO₂, whose cobalt has no moment, it is 6.5 eV where HSE06 gives 4.2.", "At each structure's end our DFT code searched for a lower electronic state, with the net spin free. The atoms were held in that search, so it can miss a state that is lower only once they have moved. For the states that count it found none more than 0.03 eV lower.", "With r²SCAN, VASP also relaxed the states that are stable or nearly so in a larger supercell, of 192 atoms whose images lie 13.0 Å apart, and corrected them likewise. That changed their energies by +0.10 eV at +3 and +0.07 eV at +2. DD-RSH-CAM wasn't run in that cell, and its energies at those charges are given the same changes. Any other charge takes the change of the nearest one that was repeated without a trapped carrier. Where its own electron is spread and not trapped, that state takes the change of the one without it.", "As the Fermi level rises through the gap, the defect's charge seems to go from +3 to +2, then +1, then 0. (+3/+2) lies 3.33 eV above the valence-band top and 0.79 eV below the conduction-band bottom. (+2/+1) isn't settled: at a charge of +1, a further electron may well be held like the one before it, but this method can't show by how much. (+1/0) isn't settled: at a charge of +1, a further electron may well be held like the one before it, but this method can't show by how much. It isn't known whether the defect can turn negative.", "Counting from the valence-band top, the study from r²SCAN's energies, in HSE06's gap of 3.4 eV, has (+3/+2) at 3.21 eV; (+2/+1) not settled; (+1/0) not settled. That puts (+3/+2) 0.17 eV below HSE06's conduction-band bottom. That study's energy at a charge of +2 isn't plain r²SCAN's, whose self-interaction tends to spread a carrier. The trapped electron's energy is taken from its orbital, as calculated in the same structure without that carrier. Not all of that study's levels are settled.", "At a charge of +3, it has 6 O at 1.76 to 1.97 Å. At a charge of +2, with one unpaired electron and 84% of the atoms' spin on one Ti, it has 6 O at 1.76 to 1.97 Å.", "The defect's own relaxation in DD-RSH-CAM gained 0.14 eV at +3 and 0.22 eV at +2.", "At a charge of +2 the defect can capture a hole from the valence-band top, which frees 3.33 eV. The atoms then move, by 1.6 amu^½ Å in mass-weighted distance, and give 1.16 eV to phonons, so the emission peaks at 2.17 eV. Of that relaxation, 0.30 eV is the correction for the cell's size, mostly for the ions' polarisation beyond it. The motion and its forces are only those within the cell. By the forces that set off that motion, the phonons' mean energy is 80 meV, and so the Huang–Rhys factor is 14. That makes the band 0.72 eV wide at half its height in the cold, and 0.75 eV at 300 K. The two states' parabolas cross 1.0 eV up, which is the classical barrier to capture without light. Any error in DD-RSH-CAM's gap passes into these energies. Stiff modes rule the phonons' mean energy, so the Huang–Rhys factor is a lower bound. This hybrid's light, as it's calculated here, wasn't checked against measurement."]}, "run_times": ["HSE06 single point, with a search for lower states, in our DFT code, 2 runs (78 to 79 atoms): 11 to 19 s each on one H200.", "HSE06 relaxation, with a search for lower states, in our DFT code, 3 runs (78 to 79 atoms): 16 to 32 s each on one H200.", "HSE06 band edges of the host in our DFT code (6 atoms): 11 s on 16 vCPUs (AMD EPYC).", "HSE06 relaxation of the host's own cell in our DFT code (6 atoms): 34 s on 8 vCPUs (Intel Xeon).", "HSE06 band edges of the host in our DFT code (6 atoms): 11 s on 8 vCPUs (AMD EPYC).", "DD-RSH-CAM single point, with a search for lower states, in our DFT code, 2 runs (78 to 79 atoms): 12 to 27 s each on one H200.", "DD-RSH-CAM relaxation, with a search for lower states, in our DFT code, 3 runs (78 to 79 atoms): 14 to 56 s each on one H200.", "DD-RSH-CAM band edges of the host in our DFT code (6 atoms): 13 s on 16 vCPUs (AMD EPYC).", "DD-RSH-CAM relaxation of the host's own cell in our DFT code (6 atoms): 21 s on 8 vCPUs (AMD EPYC).", "DD-RSH-CAM band edges of the host in our DFT code (6 atoms): 43 s on 8 vCPUs (Intel Xeon).", "HSE06 single point of a reference in our DFT code (1 atoms): 11 s on 8 vCPUs (AMD EPYC).", "r²SCAN single point, with a search for lower states, in our DFT code, 3 runs (78 to 79 atoms): 34 to 114 s each on 8 vCPUs (AMD EPYC, Intel Xeon).", "r²SCAN single point of a reference in our DFT code (1 atoms): 3 s on 8 vCPUs (AMD EPYC)."]}